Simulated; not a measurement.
{"formula": "NaLi3Pa2Se6", "space_group": "C2/m", "property": "magnetic ground state among collinear orders", "method": {"name": "r²SCAN", "program": "dft", "known_error": "On compounds of Ce, Yb and the actinides in our tests, it told rightly whether a magnet has a net moment or is an antiferromagnet in 29 of 41, and gave moments to 30 of 43 that have no magnetic order. Its competing phases and elements may have used any of our builds. Put on one zero, their energies agreed within 0.13 meV per atom in nine of ten, but about one magnetic run in fifty ended in another state."}, "notes": ["The moments are spins alone, and a site's is that within a sphere whose radius is about 0.4 of its atom's shortest bond.", "The values with spin–orbit coupling rest on a further run, with no atom moved and the spins started along c. All the others leave it out.", "Few compounds of Pa have been made, so a missing competing phase is likelier than usual.", "A partly filled 5f shell has several states in r²SCAN, and a calculation can end in one that is up to 0.1 eV per atom above the lowest, with another gap and another ranking of the magnetic orders.", "The moments on protactinium are the spins alone, without the orbital moment, which opposes the spin and is usually as large or larger. The real moments on protactinium, and their order, may be quite different, or they may vanish.", "The fillings of the 5f orbitals in these states weren't compared, so some of the difference between them may not be a coupling of the spins.", "r²SCAN puts the filled 5f levels of protactinium too high and the empty ones too low, so the real gap may be much wider than r²SCAN's.", "With spin–orbit coupling a gap in r²SCAN is usually too narrow, so it needn't be nearer the real one than the gap without."], "caution": "Some of these results are doubtful; see the notes after them.", "values": {"magnetic_order": "antiferromagnetic", "kind_of_order_is_decided_in_this_method": true, "net_moment_μB_per_formula_unit": 0.0, "site_moments_μB": {"Pa": [0.94, -0.94]}, "with_spin_orbit": {"sizes_of_spin_moments_μB": {"Pa": 0.85}}, "without_it_on_the_same_k_points": {"sizes_of_spin_moments_μB": {"Pa": 0.94}}, "list_of_orders": [{"order": "the ground state's order (spins opposed in all of the Pa–Pa pairs at 4.05 Å, none at 6.77 Å and none at 6.79 Å)", "energy_meV_per_magnetic_atom": -9.3}, {"order": "spins opposed in all of the Pa–Pa pairs at 4.05 Å, none at 6.77 Å and all at 6.79 Å", "energy_meV_per_magnetic_atom": -9.1}, {"order": "spins opposed in all of the Pa–Pa pairs at 4.05 Å, all at 6.77 Å and none at 6.79 Å", "energy_meV_per_magnetic_atom": -8.8}, {"order": "spins opposed in all of the Pa–Pa pairs at 4.05 Å, all at 6.77 Å and all at 6.79 Å", "energy_meV_per_magnetic_atom": -8.5}, {"order": "parallel spins", "energy_meV_per_magnetic_atom": 0}]}, "structure": {"cell": {"a": 17.386, "b": 4.174, "c": 8.183, "beta": 101.97}, "sites": [["Na", "2a", 0, 0, 0], ["Li", "2c", 0, 0, 0.5], ["Li", "4i", 0.3412, 0, 0.164], ["Pa", "4i", 0.3425, 0, 0.6791], ["Se", "4i", 0.1685, 0, 0.5759], ["Se", "4i", 0.1747, 0, 0.0913], ["Se", "4i", 0.5018, 0, 0.7376]], "relaxed_in": "r²SCAN", "starting_structure": "a calculated one from the Alexandria database"}, "ground_state": {"method": "r²SCAN", "program": "dft", "energy_above_hull_meV_per_atom": 42}, "notes_on_the_results": {"notes": ["By their coarse meshes of k-points, the list's energies can be several meV off.", "Spins are opposed in all of the Pa–Pa pairs at 4.17 Å and in half at 4.40 Å. The spins form (110) layers 1.3 to 2.8 Å apart, two up and two down.", "This is the lowest state found from 13 collinear starts. The list's distances and energies, per Pa, are from rougher runs with fewer k-points, on the structure relaxed from parallel spins. With the two compared states relaxed and with the full k-points, this state lies 43 meV per Pa below parallel spins. The list leaves out further states, from −0.6 up. In the list, the state at 0 is a metal.", "This order ends lower than in the list, after a relaxation that strains the crystal by up to 2.9% and shifts atoms by up to 0.05 Å.", "The ground state's band edges weren't searched for again with spin–orbit coupling, so its gap with that may be too wide."]}}